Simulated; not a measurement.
{"formula": "Ba3CaS4", "space_group": "P4/mmm", "property": "relaxed structure and formation energy", "method": {"name": "r²SCAN+rVV10", "program": "dft"}, "notes": ["A learned potential took the relaxation's first steps, and DFT finished it. No distortion of lower symmetry was looked for, except any that an order of spins or orbitals brings, so the crystal may be unstable against one.", "The hull is built from a list of measured and predicted phases of these elements, in the same method. Most of those were relaxed by a learned potential and then loosely by DFT, which in a few left the potential's cell as it was.", "A label such as Ba1 counts that element's sites, in the structure's order.", "The formation energy is relative to bcc Ba, fcc Ca and orthorhombic S₈.", "Our list of phases has no other structure of this formula, so none was compared.", "The gap in r²SCAN+rVV10 is typically 20 to 30% too narrow, by our tests."], "structure": {"cell": {"a": 4.431, "c": 12.433}, "sites": [["Ba", "1a", 0, 0, 0], ["Ba", "2h", 0.5, 0.5, 0.2573], ["Ca", "1b", 0, 0, 0.5], ["S", "1c", 0.5, 0.5, 0], ["S", "1d", 0.5, 0.5, 0.5], ["S", "2g", 0, 0, 0.2651]], "relaxed_in": "r²SCAN+rVV10", "before_relaxation": {"source": "a calculated one from the Open Quantum Materials Database", "space_group": "Pmm2", "cell": {"a": 4.462, "b": 12.525, "c": 4.477}, "sites": [["Ba", "1a", 0, 0, 0], ["Ba", "2h", 0.5, 0.2576, 0.4874], ["Ca", "1b", 0, 0.5, 0.9999], ["S", "1c", 0.5, 0, 0.5013], ["S", "1d", 0.5, 0.5, 0.482], ["S", "2g", 0, 0.2658, 0.9877]]}}, "values": {"formation_energy_eV_per_atom": -2.387, "energy_above_hull_meV_per_atom": 70, "cohesive_energy_eV_per_atom": 5.04, "band_gap_eV": 2.4, "gap_is_direct": true, "least_direct_gap_eV": 2.4, "density_g_per_cm3": 3.95, "volume_Å3_per_atom": 30.51, "magnetic_order": "none", "dimensions_of_bonding": 3, "is_polar": false, "nearest_neighbours_Å": {"Ca–S": 2.92, "Ba–S": 3.02}, "neighbours": {"Ba1": "6 S (4 at 3.13 and 2 at 3.30 Å) [BaS₆ octahedron]", "Ba2": "6 S (1 at 3.02, 4 at 3.13 and 1 at 3.20 Å) [BaS₆ octahedron]", "Ca": "6 S (2 at 2.92 and 4 at 3.13 Å) [CaS₆ octahedron]", "S1": "6 Ba (4 at 3.13 and 2 at 3.20 Å)", "S2": "2 Ba at 3.02 Å and 4 Ca at 3.13 Å", "S3": "1 Ca at 2.92 Å and 5 Ba (4 at 3.13 and 1 at 3.30 Å)"}, "lowest_mixture_of_other_formulas": [{"formula": "BaS", "space_group": "Fm-3m", "share_of_atoms": 0.75, "formation_energy_eV_per_atom": -2.448, "structure_is_from": "the Materials Project"}, {"formula": "CaS", "space_group": "Fm-3m", "share_of_atoms": 0.25, "formation_energy_eV_per_atom": -2.485, "structure_is_from": "the Materials Project"}], "energy_above_that_mixture_meV_per_atom": 70}, "notes_on_the_results": {"notes": ["The crystal's relaxation began in space group Pmm2 with 8 atoms in the primitive cell, and ended within 0.03 Å of the higher symmetry of space group P4/mmm.", "Through its 6 S, Ba1 shares edges with 12 Ba, and corners with 4 Ba (Ba–S–Ba 180°) and 2 Ca. Through its 6 S, Ba2 shares edges with 8 Ba and 4 Ca, and corners with 6 Ba (Ba–S–Ba 176 to 180°). Through its 6 S, Ca shares edges with 8 Ba and 4 Ca, and corners with 2 Ba and 4 Ca (Ca–S–Ca 180°).", "No moments survive from a start with parallel spins.", "The band gap is direct, at Γ."], "on_the_method": {"known_error": "On compounds with a large volume per atom in our tests, it missed measured formation enthalpies by 0.06 eV per atom and volumes by 1.7% on average. Its competing phases and elements may have used any of our builds. Put on one zero, their energies agreed within 0.13 meV per atom in nine of ten, but about one magnetic run in fifty ended in another state."}}, "run_times": {"relaxation_and_ground_state": ["The learned potential PET-MAD, first guess at the structure, which DFT may not use (8 atoms): 11 s on 4 vCPUs (AMD EPYC).", "r²SCAN+rVV10 single point (8 atoms, 36 k-points, spin-polarised): 13 s on 4 vCPUs (AMD EPYC).", "r²SCAN+rVV10 relaxation (8 atoms, 36 k-points, 7 steps): 25 s on 4 vCPUs (AMD EPYC).", "r²SCAN+rVV10 relaxation (8 atoms, 144 k-points, 3 steps): 11 s on 16 vCPUs (AMD EPYC).", "r²SCAN+rVV10 single point with band energies, 2 runs (8 atoms, 36 k-points): 11 s (bands at 8 k-points) and 24 s (bands at 66 k-points) on 4 vCPUs (AMD EPYC).", "Together these used 8.5 vCPU-minutes."]}}